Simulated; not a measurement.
{"series": "CCHCH2CHC* → CCHCHCHC* + H*, on the clean faces of conductors", "what_changes": "the face", "about": "These values are gathered from the members' own records, and the series may have further members that aren't given here. A pair of members is compared in the methods that have both. The methods disagree on it if two put it in opposite orders, each by more than any stated margin, and it's otherwise too close to tell if one is within that margin. Signs are counted likewise. A percentage is null where the mean size is within the margin. Agreement between methods doesn't show that they're right.", "quantities": [{"quantity": "the reaction's energy, in eV", "methods_and_checks": ["Plane-wave PAW DFT. rev-vdW-DF2 made the structures and vibrations, from starts that learned potentials proposed, and r²SCAN+rVV10, optB88-vdW and RPBE are single points on those structures. optB88-vdW is close kin to rev-vdW-DF2, so their agreement shows little, and RPBE has no dispersion, so it binds large fragments too weakly. A star marks what is adsorbed. Each fragment is alone in its cell on a clean face, where a film that grows is crowded and rough. Energies are electronic, with no zero-point energy unless they say so. Against 9 binding energies of H, O and small molecules on Ru, Rh and Ir, derived from measurements, the mean absolute error was 0.33 eV (29% of the mean size) in rev-vdW-DF2, 0.49 (43%) in r²SCAN+rVV10, 0.33 (29%) in optB88-vdW and 0.29 (25%) in RPBE. In rev-vdW-DF2, all of them were too strong. RPBE's error is mostly that of NH₃ and two alkanes, which it binds too weakly or not at all. In rev-vdW-DF2, 7 differences between them of over 0.2 eV (0.61 on average) were 25% off, and 100% had the right sign. So rev-vdW-DF2 missed our pass mark (0.2 eV and 25%, with differences under 50% off and 85% right in sign). Trends between faces are barely tested. No measured case had a halogen, a precursor or a large ligand, or was on Mo or a compound."], "members": [{"member": "Ir(111)", "rev-vdW-DF2": 0.12, "r²SCAN+rVV10": 0.12, "optB88-vdW": 0.09, "RPBE": 0.14}, {"member": "Pt(111)", "rev-vdW-DF2": 0.12, "r²SCAN+rVV10": 0.21, "optB88-vdW": 0.08, "RPBE": 0.0}], "agreement": {"margin": 0.05, "all methods but RPBE": {"on_each_member's_sign": {"agree": 2, "disagree": 0}, "on_each_pair's_order": {"agree": 0, "disagree": 0, "too_close_to_tell": 1}}, "all methods": {"on_each_member's_sign": {"agree": 1, "disagree": 0, "too_close_to_tell": 1}, "on_each_pair's_order": {"agree": 0, "disagree": 1}}, "r²SCAN+rVV10 against rev-vdW-DF2": {"on_each_member's_sign": {"agree": 2, "disagree": 0}, "on_each_pair's_order": {"agree": 0, "disagree": 0, "too_close_to_tell": 1}, "mean_difference": 0.045, "mean_absolute_difference_as_percent_of_the_mean_size": 37.5, "mean_absolute_difference_in_changes_between_members_as_percent_of_their_mean_size": null}, "optB88-vdW against rev-vdW-DF2": {"on_each_member's_sign": {"agree": 2, "disagree": 0}, "on_each_pair's_order": {"agree": 0, "disagree": 0, "too_close_to_tell": 1}, "mean_difference": -0.035, "mean_absolute_difference_as_percent_of_the_mean_size": 29.2, "mean_absolute_difference_in_changes_between_members_as_percent_of_their_mean_size": null}, "RPBE against rev-vdW-DF2": {"on_each_member's_sign": {"agree": 1, "disagree": 0, "too_close_to_tell": 1}, "on_each_pair's_order": {"agree": 0, "disagree": 0, "too_close_to_tell": 1}, "mean_difference": -0.05, "mean_absolute_difference_as_percent_of_the_mean_size": 58.3, "mean_absolute_difference_in_changes_between_members_as_percent_of_their_mean_size": null}}}, {"quantity": "the barrier, as the rise from the reactants to the highest of them, the top and the products, in eV", "methods_and_checks": ["Plane-wave PAW DFT. rev-vdW-DF2 made the structures and vibrations, from starts that learned potentials proposed, and r²SCAN+rVV10, optB88-vdW and RPBE are single points on those structures. optB88-vdW is close kin to rev-vdW-DF2, so their agreement shows little, and RPBE has no dispersion, so it binds large fragments too weakly. A star marks what is adsorbed. Each fragment is alone in its cell on a clean face, where a film that grows is crowded and rough. Energies are electronic, with no zero-point energy unless they say so. Against 15 barriers of small molecules on Ru, Rh, Ir and NiAl, derived from measurements (three are those of functionals that match molecular beams, one of them RPBE), the mean absolute error was 0.41 eV (46% of the mean size) in rev-vdW-DF2, 0.50 (55%) in r²SCAN+rVV10, 0.35 (39%) in optB88-vdW and 0.16 (18%) in RPBE. On average rev-vdW-DF2 put the 7 from the gas 0.56 eV (77%) too low, the 5 splittings on the surface 0.29 eV (31%) too low and the 3 recombinations 0.28 eV (22%) too high. In rev-vdW-DF2, 29 differences between them of over 0.2 eV (0.87 on average) were 58% off, and 86% had the right sign. So rev-vdW-DF2 missed our pass mark (0.2 eV and 25%, with differences under 50% off and 85% right in sign). RPBE met it. Trends between faces are barely tested. No measured case had a halogen, a precursor or a large ligand, or was on Mo or a silicide."], "members": [{"member": "Ir(111)", "rev-vdW-DF2": 1.09, "r²SCAN+rVV10": 1.14, "optB88-vdW": 1.14, "RPBE": 1.23}, {"member": "Pt(111)", "rev-vdW-DF2": 1.16, "r²SCAN+rVV10": 1.22, "optB88-vdW": 1.19, "RPBE": 1.27}], "agreement": {"margin": 0.05, "all methods but RPBE": {"on_each_member's_sign": {"agree": 2, "disagree": 0}, "on_each_pair's_order": {"agree": 0, "disagree": 0, "too_close_to_tell": 1}}, "all methods": {"on_each_member's_sign": {"agree": 2, "disagree": 0}, "on_each_pair's_order": {"agree": 0, "disagree": 0, "too_close_to_tell": 1}}, "r²SCAN+rVV10 against rev-vdW-DF2": {"on_each_member's_sign": {"agree": 2, "disagree": 0}, "on_each_pair's_order": {"agree": 1, "disagree": 0}, "mean_difference": 0.055, "mean_absolute_difference_as_percent_of_the_mean_size": 4.9, "mean_absolute_difference_in_changes_between_members_as_percent_of_their_mean_size": 14.3}, "optB88-vdW against rev-vdW-DF2": {"on_each_member's_sign": {"agree": 2, "disagree": 0}, "on_each_pair's_order": {"agree": 0, "disagree": 0, "too_close_to_tell": 1}, "mean_difference": 0.04, "mean_absolute_difference_as_percent_of_the_mean_size": 3.6, "mean_absolute_difference_in_changes_between_members_as_percent_of_their_mean_size": 28.6}, "RPBE against rev-vdW-DF2": {"on_each_member's_sign": {"agree": 2, "disagree": 0}, "on_each_pair's_order": {"agree": 0, "disagree": 0, "too_close_to_tell": 1}, "mean_difference": 0.125, "mean_absolute_difference_as_percent_of_the_mean_size": 11.1, "mean_absolute_difference_in_changes_between_members_as_percent_of_their_mean_size": 42.9}}}]}